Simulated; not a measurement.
{"formula": "Sr2Ir3AgGa4", "space_group": "P-4m2", "property": "plasma frequency and Fermi velocity", "method": {"name": "r²SCAN", "program": "The DFT code and BoltzTraP2 26.3.1", "known_error": "In our tests on 28 metals, its plasma frequencies missed the measured ones by 13% in the median and were mostly too high, most of all in the magnets Fe and FeSn, at 1.7 and 2.6 times the measured."}, "notes": ["BoltzTraP2 interpolated the bands from 270 irreducible k-points. The sums over the Fermi surface are at 300 K, without spin–orbit coupling. The plasma frequency is Drude's, unscreened. All electrons are taken to have one mean free path λ, which isn't calculated. Correlations that make electrons heavier are left out."], "values": {"plasma_frequency_eV": 3.86, "rms_fermi_velocity_1e5_m_per_s": 5.05, "resistivity_times_mean_free_path_1e-16_ohm_m2": 17.2, "lowest_plasma_frequency_eV": 3.01, "highest_plasma_frequency_eV": 4.22, "resistivity_times_mean_free_path_along_best_axis_1e-16_ohm_m2": 14.2, "resistivity_times_mean_free_path_along_worst_axis_1e-16_ohm_m2": 30.0}, "structure": {"cell": {"a": 4.36, "c": 10.276}, "sites": [["Sr", "2g", 0, 0.5, 0.2523], ["Ir", "1a", 0, 0, 0], ["Ir", "2g", 0, 0.5, 0.626], ["Ag", "1b", 0.5, 0.5, 0], ["Ga", "1c", 0.5, 0.5, 0.5], ["Ga", "1d", 0, 0, 0.5], ["Ga", "2g", 0, 0.5, 0.869]], "relaxed_in": "r²SCAN", "starting_structure": "a calculated one from the Alexandria database"}, "ground_state": {"method": "r²SCAN", "program": "dft", "energy_above_hull_meV_per_atom": 58, "magnetic_order": "none"}, "notes_on_the_results": {"notes": ["The plasma frequency is 4.22 eV in the ab plane and 3.01 along c, with a root mean square of 3.86. On their own k-mesh, these sums have 0.44 states per eV and atom at the Fermi level.", "The resistivity times λ is 14.2 × 10⁻¹⁶ Ω m² in the ab plane and 30.0 along c, with a harmonic mean of 17.2."]}, "run_times": {"this_property": ["r²SCAN single point with band energies (10 atoms, 256 k-points, bands at 50 k-points): 26 s on 4 vCPUs (AMD EPYC).", "r²SCAN single point with band energies, 4 runs (10 atoms, 256 k-points): from 17 s (bands at 115 k-points) to 39 s (bands at 320 k-points) on 16 vCPUs (AMD EPYC), summing to 1.9 min.", "BoltzTraP2, band interpolation and Boltzmann transport, 3 runs (10 atoms, 9 bands): from 4 s (50 irreducible k-points) to 6 s (270 irreducible k-points) on 4 vCPUs (Intel Xeon), summing to 14 s.", "Together these used 33 vCPU-minutes."]}}